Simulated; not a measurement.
{"material": "amorphous SiO₂/largely crystalline HfO₂ with an oxide layer of 50% Al and 50% In", "family": "dipole layers between amorphous silica and largely crystalline hafnia", "design": {"dopant": "Al", "codopant": "In", "share": 50}, "added_cations_1e14_per_cm2": {"Al": 3.63, "In": 3.63}, "method": "Learned potentials made this structure. NEP89 quenched the two films, and PET-MAD relaxed them, and then, with every mass set to 25 u, melted the middle of the stack at 5000 K, held it at 3200 K for 4.5 ps, cooled it to 1400 K in 9 ps and then to 100 K, and relaxed it. r²SCAN at 500 eV (PAW, Γ point, dipole correction) then relaxed it for up to 12 steps, towards 0.12 eV/Å. Atoms tagged 0 stayed where the potentials put them, and those tagged 2 moved as one body. The undoped stacks' and crystalline oxides' values were calculated beforehand in the DFT code, with the same PAW files. A threshold shift is the vacuum step of a blank, which is the same stack with a layer of HfO₂, less this stack's.", "check_against_measurements": "This method missed its check: for six elements, differences between mean shifts were 0.32 V off, where 0.25 was allowed and predicting no change gives 0.44. That supports a large change's direction, and not its size. The other quantities are unchecked. Measured with Al alone, in other stacks: +40 mV for each 10¹⁴/cm² (Suarez-Segovia et al., IEEE Electron Device Letters), and +0.12 V for 0.56 nm of its oxide (Zheng et al., IEEE Transactions on Electron Devices, 2022). No measured shift was compared for In.", "limits": "There is no silicon channel, gate metal or fixed charge, and the layer was put at the interface by hand. The potentials have no explicit long-range electrostatics. PET-MAD's energies favour large dipoles more than r²SCAN's do, so it probably exaggerates differences between layers. The slab's free faces can set its gap. The melt's height is fixed by an assumed volume for each oxide, which the added thickness mostly repeats.", "note": "This is one small glass. Its step scatters from glass to glass by 0.6 to 1.2 V, depending on the layer, so only the mean of many is a prediction. A state's shares are as the DFT code divides it among the atoms, and another division would give other shares.", "zero_of_the_shifts": "The blank only adds HfO₂ to HfO₂, which should shift nothing, yet its vacuum step lies 0.26 ± 0.05 V from that of the stack with no layer, for an unknown cause. So the zero of these shifts is unsure by about that much, and those from the blank were mostly more negative than the measured ones.", "threshold_shift_of_all_cells_V": {"mean": 0.037, "standard_error": 0.075, "cells": 128, "mean_from_the_stack_with_no_layer": 0.302}, "r2SCAN": {"vacuum_step_hafnia_less_silica_eV": -2.045, "slab_gap_eV": 3.333, "highest_filled_state_shares": {"O": 0.95, "Si": 0.02, "Hf": 0.01, "Al": 0.01, "In": 0.01}, "lowest_empty_state_shares": {"O": 0.56, "Si": 0.02, "Hf": 0.08, "Al": 0.01, "In": 0.33}, "threshold_shift_V": 0.656, "largest_force_left_eV_per_angstrom": 0.1, "dopants": {"Al": {"effective_coordination_number": 4.27, "oxygen_bond_angstrom": 1.839, "share_of_its_oxygens_on_Si": 0.5, "share_of_its_oxygens_on_Hf": 0.5}, "In": {"effective_coordination_number": 4.34, "oxygen_bond_angstrom": 2.09, "share_of_its_oxygens_on_Si": 0.29, "share_of_its_oxygens_on_Hf": 0.76}}, "Si_O_Si_bridges": 42, "oxygens_on_one_Si": 12, "O_O_bonds": 0}, "structure_from_the_learned_potentials": {"cell_angstrom": [10.5, 10.5, 29.0], "elements": "O O O Si O O Si Si O O O O O O Si O O Si Si O O O Si O O Si Si Si Si O O O Si Si O O O O O O O O O Si O Si O O O O O O Si Si Si O Si O Si O Si O O Si O Si Si O O O O O O O Hf O O O Hf O O O Hf O O O O Hf Hf Hf O Hf Hf Hf O Hf Hf O Hf O Hf Hf O O O Hf Hf O O O O O Hf O O O Hf O O O Hf Hf O Hf O Hf Hf O O O O O O O O O Hf O O O O O O O O O O O O Al O In O O Al O In O In Al Al O In O", "tags": "00101011101100111000011000001111010101111000110011001100011111110000110021212221121112122211212111211121221221111212221222212111111222112222121211111111111111111111", "positions_angstrom": [[1.993, 1.491, 8.962], [4.124, 2.274, 7.565], [4.599, 8.003, 12.261], [9.264, 4.665, 6.04], [8.622, 8.941, 10.147], [5.684, 2.677, 5.533], [4.876, 9.029, 9.396], [4.017, 4.151, 11.142], [10.287, 2.572, 11.608], [8.797, 4.752, 7.595], [0.425, 10.182, 13.116], [0.827, 6.04, 10.193], [2.145, 7.383, 8.025], [10.11, 0.345, 8.717], [6.084, 6.122, 9.848], [2.94, 10.033, 12.366], [3.431, 3.543, 9.801], [0.971, 0.713, 7.954], [4.201, 2.12, 5.959], [4.209, 0.537, 5.597], [8.827, 8.846, 6.05], [5.02, 3.046, 11.799], [8.691, 10.35, 9.348], [0.707, 1.694, 6.671], [6.186, 9.282, 6.029], [2.077, 8.446, 6.792], [9.853, 7.606, 6.36], [4.667, 9.713, 6.418], [6.26, 3.035, 12.844], [7.34, 8.456, 12.419], [0.43, 8.252, 16.031], [6.599, 4.846, 8.958], [0.854, 7.152, 8.989], [9.599, 4.534, 14.904], [7.365, 2.613, 7.664], [4.87, 5.505, 10.788], [4.688, 10.034, 8.006], [5.52, 7.51, 9.108], [1.973, 7.557, 12.168], [0.731, 8.405, 10.06], [5.929, 4.386, 13.841], [10.065, 7.369, 7.986], [2.804, 2.816, 5.386], [7.881, 3.848, 8.582], [3.414, 8.784, 10.096], [8.813, 2.45, 11.048], [1.689, 9.894, 7.397], [1.978, 3.761, 7.663], [0.119, 4.335, 13.667], [7.419, 6.588, 10.661], [3.549, 8.567, 6.117], [7.71, 10.076, 8.053], [5.84, 9.071, 12.235], [0.642, 7.331, 11.282], [2.926, 2.761, 8.532], [8.186, 3.61, 5.367], [1.425, 3.113, 6.278], [8.329, 0.998, 10.45], [1.9, 0.374, 13.291], [9.677, 7.308, 11.956], [8.28, 7.827, 11.258], [0.121, 1.389, 16.042], [7.661, 3.034, 12.048], [3.176, 8.584, 11.709], [9.304, 6.249, 5.624], [7.235, 2.443, 6.042], [7.643, 9.903, 6.443], [7.726, 0.898, 5.751], [8.784, 3.464, 9.797], [2.767, 4.36, 12.214], [0.268, 4.088, 5.707], [0.856, 7.983, 5.808], [8.384, 4.884, 23.58], [8.957, 6.671, 17.645], [1.84, 3.132, 23.204], [8.561, 5.777, 14.972], [8.382, 1.385, 23.576], [0.368, 10.133, 21.819], [9.754, 8.382, 22.105], [4.494, 1.294, 19.926], [6.343, 2.041, 14.081], [0.366, 3.134, 21.817], [2.172, 1.791, 16.266], [3.31, 0.821, 17.67], [9.317, 4.811, 19.856], [3.091, 10.14, 21.621], [4.216, 8.413, 19.826], [1.84, 10.133, 23.206], [1.84, 6.631, 23.2], [7.091, 6.632, 23.208], [1.223, 6.469, 17.934], [2.838, 3.179, 19.444], [4.506, 8.384, 22.103], [2.828, 10.406, 19.505], [3.134, 8.385, 23.572], [8.441, 10.11, 19.515], [0.009, 8.224, 18.034], [6.443, 3.414, 19.058], [7.087, 3.132, 23.205], [9.546, 10.009, 17.825], [8.259, 2.96, 19.574], [6.495, 9.703, 15.422], [0.692, 1.384, 23.632], [1.663, 4.837, 19.717], [3.135, 4.882, 23.571], [9.754, 1.383, 22.105], [2.843, 6.639, 19.393], [5.943, 8.386, 23.633], [5.616, 3.132, 21.815], [5.696, 9.856, 13.647], [6.635, 2.061, 16.497], [3.939, 6.775, 17.775], [8.705, 1.583, 16.674], [3.093, 6.634, 21.617], [4.222, 4.988, 19.841], [5.619, 6.634, 21.818], [4.502, 1.382, 22.105], [0.693, 4.885, 23.63], [6.327, 6.268, 18.606], [8.342, 10.133, 21.622], [7.09, 10.133, 23.205], [9.752, 4.883, 22.105], [8.385, 8.383, 23.578], [5.398, 1.6, 18.057], [0.694, 8.38, 23.631], [5.454, 8.099, 18.138], [0.229, 4.624, 18.208], [8.597, 3.232, 15.257], [3.189, 6.39, 14.752], [1.537, 3.155, 17.814], [9.27, 3.147, 17.863], [8.341, 6.633, 21.622], [0.369, 6.632, 21.811], [5.942, 4.883, 23.63], [7.439, 1.107, 18.578], [9.42, 1.357, 20.086], [4.505, 4.882, 22.101], [5.94, 1.382, 23.631], [3.088, 3.128, 21.618], [3.133, 1.384, 23.581], [9.58, 8.318, 19.933], [8.338, 3.136, 21.621], [5.517, 10.021, 17.166], [5.621, 10.134, 21.812], [5.745, 9.688, 10.675], [1.805, 1.456, 19.895], [8.328, 10.406, 15.432], [7.01, 8.705, 19.29], [1.713, 8.744, 19.018], [7.583, 6.253, 16.378], [2.217, 0.212, 14.92], [3.813, 4.602, 14.136], [6.442, 4.804, 16.554], [3.138, 3.1, 15.296], [6.708, 3.42, 15.32], [1.976, 1.934, 12.987], [1.545, 6.498, 15.767], [4.275, 3.314, 17.897], [10.432, 9.987, 15.042], [5.454, 4.706, 18.279], [1.041, 3.307, 12.552], [0.185, 4.872, 16.13], [8.068, 6.714, 19.568], [6.653, 7.829, 16.21]]}, "structure_after_r2SCAN": {"cell_angstrom": [10.5, 10.5, 29.0], "elements": "O O O Si O O Si Si O O O O O O Si O O Si Si O O O Si O O Si Si Si Si O O O Si Si O O O O O O O O O Si O Si O O O O O O Si Si Si O Si O Si O Si O O Si O Si Si O O O O O O O Hf O O O Hf O O O Hf O O O O Hf Hf Hf O Hf Hf Hf O Hf Hf O Hf O Hf Hf O O O Hf Hf O O O O O Hf O O O Hf O O O Hf Hf O Hf O Hf Hf O O O O O O O O O Hf O O O O O O O O O O O O Al O In O O Al O In O In Al Al O In O", "tags": "00101011101100111000011000001111010101111000110011001100011111110000110021212221121112122211212111211121221221111212221222212111111222112222121211111111111111111111", "positions_angstrom": [[1.993, 1.491, 8.962], [4.124, 2.274, 7.565], [4.664, 8.086, 12.289], [9.264, 4.665, 6.04], [8.648, 8.943, 10.132], [5.684, 2.677, 5.533], [4.916, 9.036, 9.372], [4.085, 4.199, 11.094], [10.363, 2.674, 11.603], [8.797, 4.752, 7.595], [0.592, 10.381, 13.101], [0.862, 6.068, 10.221], [2.145, 7.383, 8.025], [10.11, 0.345, 8.717], [6.141, 6.156, 9.816], [3.063, 10.139, 12.297], [3.485, 3.525, 9.795], [0.971, 0.713, 7.954], [4.201, 2.12, 5.959], [4.209, 0.537, 5.597], [8.827, 8.846, 6.05], [5.078, 3.131, 11.831], [8.7, 10.355, 9.345], [0.707, 1.694, 6.671], [6.186, 9.282, 6.029], [2.077, 8.446, 6.792], [9.853, 7.606, 6.36], [4.667, 9.713, 6.418], [6.353, 3.102, 12.837], [7.379, 8.471, 12.4], [0.763, 8.542, 15.905], [6.618, 4.853, 8.954], [0.854, 7.152, 8.989], [9.864, 4.867, 14.767], [7.365, 2.613, 7.664], [4.924, 5.557, 10.754], [4.688, 10.034, 8.006], [5.584, 7.533, 9.069], [2.01, 7.66, 12.182], [0.757, 8.428, 10.038], [6.146, 4.551, 13.721], [10.065, 7.369, 7.986], [2.804, 2.816, 5.386], [7.881, 3.848, 8.582], [3.472, 8.766, 10.093], [8.898, 2.462, 11.036], [1.689, 9.894, 7.397], [1.978, 3.761, 7.663], [0.326, 4.614, 13.501], [7.476, 6.596, 10.643], [3.549, 8.567, 6.117], [7.71, 10.076, 8.053], [5.908, 9.144, 12.194], [0.692, 7.383, 11.282], [2.926, 2.761, 8.532], [8.186, 3.61, 5.367], [1.425, 3.113, 6.278], [8.397, 0.997, 10.475], [2.074, 0.553, 13.208], [9.727, 7.353, 11.958], [8.325, 7.838, 11.25], [0.408, 1.767, 15.899], [7.734, 3.01, 12.033], [3.243, 8.654, 11.708], [9.304, 6.249, 5.624], [7.235, 2.443, 6.042], [7.643, 9.903, 6.443], [7.726, 0.898, 5.751], [8.815, 3.452, 9.769], [2.851, 4.516, 12.14], [0.268, 4.088, 5.707], [0.856, 7.983, 5.808], [8.831, 5.215, 23.451], [9.356, 6.999, 17.52], [2.286, 3.462, 23.075], [8.879, 6.142, 14.87], [8.828, 1.716, 23.447], [0.815, 10.464, 21.69], [10.201, 8.713, 21.976], [4.913, 1.601, 19.813], [6.435, 2.198, 14.148], [0.813, 3.465, 21.688], [2.467, 2.069, 16.147], [3.664, 1.159, 17.561], [9.752, 5.132, 19.734], [3.538, 10.47, 21.492], [4.653, 8.76, 19.709], [2.287, 10.463, 23.077], [2.287, 6.962, 23.071], [7.538, 6.963, 23.079], [1.65, 6.761, 17.756], [3.226, 3.5, 19.325], [4.953, 8.715, 21.973], [3.239, 10.721, 19.387], [3.581, 8.715, 23.443], [8.902, 10.45, 19.36], [0.437, 8.495, 17.917], [6.838, 3.765, 18.949], [7.534, 3.462, 23.076], [10.011, 10.288, 17.684], [8.653, 3.296, 19.447], [6.747, 10.058, 15.271], [1.138, 1.714, 23.503], [2.08, 5.17, 19.576], [3.582, 5.212, 23.441], [10.201, 1.713, 21.976], [3.263, 6.97, 19.252], [6.39, 8.717, 23.504], [6.063, 3.462, 21.685], [5.84, 10.049, 13.53], [6.97, 2.495, 16.452], [4.413, 7.068, 17.687], [8.996, 1.992, 16.522], [3.54, 6.965, 21.487], [4.655, 5.319, 19.734], [6.066, 6.965, 21.689], [4.948, 1.712, 21.976], [1.14, 5.216, 23.501], [6.777, 6.607, 18.468], [8.789, 10.464, 21.492], [7.536, 10.463, 23.075], [10.199, 5.214, 21.976], [8.832, 8.713, 23.449], [5.765, 1.936, 17.957], [1.14, 8.711, 23.502], [5.886, 8.454, 18.037], [0.63, 4.933, 18.064], [8.834, 3.584, 15.102], [3.529, 6.657, 14.66], [1.895, 3.436, 17.711], [9.622, 3.514, 17.721], [8.788, 6.963, 21.493], [0.816, 6.963, 21.682], [6.389, 5.213, 23.5], [7.853, 1.436, 18.442], [9.842, 1.696, 19.948], [4.952, 5.213, 21.971], [6.387, 1.713, 23.502], [3.534, 3.459, 21.488], [3.58, 1.715, 23.451], [10.022, 8.644, 19.811], [8.785, 3.467, 21.491], [5.867, 10.372, 17.06], [6.068, 10.464, 21.683], [5.801, 9.713, 10.625], [2.222, 1.765, 19.809], [8.571, 10.774, 15.351], [7.456, 9.046, 19.166], [2.152, 9.012, 18.92], [7.92, 6.61, 16.288], [2.458, 0.463, 14.834], [4.026, 4.863, 13.972], [6.757, 5.179, 16.42], [3.396, 3.371, 15.163], [6.946, 3.78, 15.228], [2.149, 2.1, 12.842], [1.808, 6.8, 15.545], [4.651, 3.655, 17.794], [10.652, 10.299, 15.048], [5.832, 5.066, 18.17], [1.171, 3.462, 12.448], [0.499, 5.153, 15.97], [8.498, 7.045, 19.45], [7.02, 8.204, 16.094]]}, "run_times": ["melt and quench of 2 cells with the learned potential PET-MAD, 64 runs (164 atoms): 1,983 to 5,738 s each on 4 vCPUs (AMD EPYC, Intel Xeon).", "r²SCAN relaxation, 128 runs (164 atoms): 97 to 1,461 s each on 16 vCPUs (AMD EPYC, Intel Xeon).", "HSE06 single point, 4 runs (164 atoms): 412 to 609 s each on 16 vCPUs (AMD EPYC)."]}